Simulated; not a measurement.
{"formula": "Zr3NbSb", "space_group": "C2/m", "property": "relaxed structure and formation energy", "method": {"name": "r²SCAN", "program": "dft", "known_error": "On compounds other than oxides and halides in our tests, it missed measured formation enthalpies by 0.06 eV per atom and volumes by 1.6% on average. Its competing phases and elements may have used any of our builds. Put on one zero, their energies agreed within 0.13 meV per atom in nine of ten, but about one magnetic run in fifty ended in another state."}, "notes": ["A learned potential took the relaxation's first steps, and DFT finished it. No distortion of lower symmetry was looked for, except any that an order of spins or orbitals brings, so the crystal may be unstable against one.", "The values with spin–orbit coupling rest on a further run, with no atom moved. All the others leave it out.", "The hull is built from a list of measured and predicted phases of these elements, in the same method. Most of those were relaxed by a learned potential and then loosely by DFT, which in a few left the potential's cell as it was.", "In our tests the cohesive energies of 22 transition metals missed by 0.4 eV per atom on average, and a compound carries its elements' errors in proportion.", "The states at the Fermi level are averaged over about 0.1 eV.", "A label such as Zr1 counts that element's sites, in the structure's order.", "The formation energy is relative to ω-Zr (lower in r²SCAN than its usual form), bcc Nb and rhombohedral Sb.", "Our list of phases has no other structure of this formula, so none was compared."], "structure": {"cell": {"a": 16.406, "b": 3.66, "c": 7.409, "beta": 103.11}, "sites": [["Zr", "4i", 0.0975, 0, 0.0404], ["Zr", "4i", 0.0979, 0, 0.5564], ["Zr", "4i", 0.295, 0, 0.6628], ["Nb", "4i", 0.2998, 0, 0.135], ["Sb", "4i", 0.4963, 0, 0.7479]], "relaxed_in": "r²SCAN", "before_relaxation": {"source": "a calculated one from the Alexandria database", "space_group": "C2/m", "cell": {"a": 16.458, "b": 3.659, "c": 7.41, "beta": 103.08}, "sites": [["Zr", "4i", 0.0979, 0, 0.0407], ["Zr", "4i", 0.0984, 0, 0.5567], ["Zr", "4i", 0.2961, 0, 0.6617], ["Nb", "4i", 0.2994, 0, 0.1361], ["Sb", "4i", 0.4964, 0, 0.7477]]}}, "values": {"formation_energy_eV_per_atom": -0.35, "energy_above_hull_meV_per_atom": 111, "cohesive_energy_eV_per_atom": 5.56, "band_gap_eV": 0.0, "states_at_fermi_level_per_eV_per_atom": 0.97, "unenhanced_sommerfeld_coefficient_mJ_per_K2_per_mol_of_atoms": 2.29, "density_g_per_cm3": 7.49, "volume_Å3_per_atom": 21.66, "magnetic_order": "none", "formation_energy_with_spin_orbit_eV_per_atom": -0.35, "band_gap_with_spin_orbit_eV": 0.0, "states_at_fermi_level_with_spin_orbit_per_eV_per_atom": 0.97, "dimensions_of_bonding": 3, "is_polar": false, "nearest_neighbours_Å": {"Nb–Nb": 2.92, "Zr–Nb": 2.98, "Zr–Sb": 3.03}, "neighbours": {"Zr1": "3 Nb (2 at 2.98 and 1 at 3.23 Å), 4 Sb (2 at 3.03 and 2 at 3.05 Å) and 6 Zr (3 at 3.09 to 3.12 and 3 at 3.59 to 3.66 Å)", "Zr2": "4 Sb at 3.04 Å, 2 Nb at 3.11 Å and 7 Zr at 3.13 to 3.66 Å", "Zr3": "3 Nb (2 at 3.01 and 1 at 3.48 Å), 9 Zr (7 at 3.09 to 3.22 and 2 at 3.66 Å) and 1 Sb at 3.22 Å", "Nb": "2 Nb at 2.92 Å, 8 Zr at 2.98 to 3.48 Å and 1 Sb at 3.26 Å", "Sb": "9 Zr at 3.03 to 3.22 Å and 1 Nb at 3.26 Å"}, "shortest_distances_of_other_pairs_Å": {"Sb–Sb": 3.66}, "lowest_mixture_of_other_formulas": [{"formula": "Zr3Sb", "space_group": "I-4", "share_of_atoms": 0.8, "formation_energy_eV_per_atom": -0.577, "structure_is_from": "the Materials Project"}, {"formula": "Nb", "share_of_atoms": 0.2}], "energy_above_that_mixture_meV_per_atom": 111}, "notes_on_the_results": {"notes": ["No lower state came from starting with parallel or opposed spins."]}, "run_times": {"relaxation_and_ground_state": ["The learned potential PET-MAD, first guess at the structure, which DFT may not use (10 atoms): 10 s on 4 vCPUs (AMD EPYC).", "r²SCAN single point, 3 runs (10 atoms): from 17 s (192 k-points, light settings) to 28 s (160 k-points, light settings) on 4 vCPUs (Intel Xeon), summing to 66 s.", "r²SCAN single point, 16 runs: from 8 s (10 atoms, 160 k-points, spin-polarised, light settings) to 27 s (20 atoms, 96 k-points, spin-polarised, light settings) on 16 vCPUs, summing to 3.6 min.", "r²SCAN relaxation (10 atoms, 200 k-points, 6 steps): 12 s on 16 vCPUs (AMD EPYC).", "r²SCAN single point with band energies (10 atoms, 240 k-points, bands at 282 k-points): 12 s on 16 vCPUs (AMD EPYC).", "r²SCAN single point with density of states (10 atoms, 96 k-points, 768-point k-mesh for the density of states): 19 s on 16 vCPUs (Intel Xeon).", "r²SCAN+SOC single point with density of states (10 atoms, 96 k-points, 768-point k-mesh for the density of states): 39 s on 16 vCPUs (AMD EPYC).", "Together these used 84 vCPU-minutes."]}}